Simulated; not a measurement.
{"formula": "NbIn2", "space_group": "P4/mmm", "property": "electric field gradients and quadrupole couplings", "method": {"name": "r²SCAN", "program": "dft", "known_error": "In our tests on 74 crystals, 83 quadrupole couplings of various elements lay typically 10% from the measured ones, and within 25% four times in five, though small ones can be far off."}, "notes": ["The gradients are for atoms at rest. Vzz is the tensor's principal value of largest size. A coupling is the size of eQVzz/h, for the isotope's tabulated quadrupole moment Q (Stone, IAEA, INDC(NDS)-0833, 2021).", "Spin–orbit coupling is left out, which can move the gradients at and beside In. In our tests it moved some heavy elements' by next to nothing, and Bi's in Bi₂Se₃ by over half."], "caution": "Some of these results are doubtful; see the notes after them.", "values": {"sites": {"Nb": {"Vzz_1e21_V_per_m2": 3.53, "asymmetry": 0.0, "isotope": "93Nb", "quadrupole_coupling_size_MHz": 27.3, "highest_NQR_line_MHz": 4.56}, "In": {"Vzz_1e21_V_per_m2": -11.1, "asymmetry": 0.0, "Vzz_axis": "along c (towards a neighbouring In)", "isotope": "115In", "quadrupole_coupling_size_MHz": 207, "highest_NQR_line_MHz": 34.5}}}, "structure": {"cell": {"a": 3.001, "c": 7.2}, "sites": [["Nb", "1a", 0, 0, 0], ["In", "2h", 0.5, 0.5, 0.3024]], "relaxed_in": "r²SCAN", "starting_structure": "a calculated one from the Alexandria database"}, "ground_state": {"method": "r²SCAN", "program": "dft", "energy_above_hull_meV_per_atom": 37, "magnetic_order": "none"}, "notes_on_the_results": {"notes": ["By Löwdin's projections, In's p orbital along the axis of Vzz holds 0.80 electrons, and the two across it 0.65 each on average. These counts move charge from anions to cations, so they compare only between sites with like neighbours, and to about 0.03 electron. In our tests an imbalance of under 0.2 electron followed the gradient poorly.", "At Nb, a coarser mesh of k-points may change the gradient by up to a quarter, or by 0.04 × 10²¹ V/m² where it is small.", "The remaining notes are on the crystal's structure and ground state.", "The crystal's relaxation began in space group Cmmm with 3 atoms in the primitive cell, and ended within 0.03 Å of the higher symmetry of space group P4/mmm."]}, "run_times": {"this_property": ["r²SCAN single point with electric field gradients (3 atoms, 14,872 k-points): 18 s on 16 vCPUs (AMD EPYC).", "r²SCAN single point with electric field gradients (3 atoms, 5,776 k-points): 27 s on 4 vCPUs (AMD EPYC).", "r²SCAN single point (3 atoms, 3,388 k-points): 15 s on 4 vCPUs (AMD EPYC).", "Together these used 7.6 vCPU-minutes."]}}